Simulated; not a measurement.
{"formula": "Ni5Ga2Sb", "space_group": "I4/mmm", "property": "orbital make-up of the electronic states", "method": {"name": "r²SCAN, with Löwdin's projections of the states", "program": "our DFT code", "known_error": "In our tests on 61 crystals, our DFT code and VASP agreed within 0.05 eV on a centre and 1 point on a share nine times in ten, but another choice of orbitals often changes a share by 10 to 60% of itself, and typically moves a centre by 0.1 eV, or by 0.3 for an early metal's d and 0.7 for a metal's p."}, "notes": ["Our DFT code projects the states on free atoms' orbitals, made orthogonal by Löwdin's method, and our own script averages over energy, so counts and shares are approximate.", "A shell's centre is the mean energy of the middle 80% of its filled states, over all its element's atoms, and its marks are the means around their 10% and 90% points. Its count includes its share of the bonds, so a formally empty shell has one too.", "Energies are from the Fermi level, and states are counted down to −12 eV, or −17 for Ga 4s, Ga 4p, Sb 5s and Sb 5p. A shell may have gaps between its marks, so its centre is a mean and needn't be a level. Weight in a distant band can pull a mark far out, and the centre too.", "Densities of states are of both spins, and are converged to about 5%, except beside narrow peaks and in dips. Those at the Fermi level are averaged over about 0.1 eV, so beside a steep edge they take in its tail.", "The rest of the states lies in shells that aren't named, such as most elements' outer s, or in no orbital, as between the atoms. Most metals' empty p shells aren't projected on, so their neighbours' counts and shares take in part of that weight.", "These states are calculated without spin–orbit coupling, which would split Sb 5p."], "caution": "The crystal's structure or ground state is in some doubt; see the notes after the results.", "values": {"filled_shells": {"Ni 3d": {"electrons_per_atom": 8.9, "centre_eV": -2.05, "lower_mark_eV": -3.8, "upper_mark_eV": -0.8}, "Ga 4s": {"electrons_per_atom": 1.1, "centre_eV": -7.95, "lower_mark_eV": -11.2, "upper_mark_eV": -4.0}, "Ga 4p": {"electrons_per_atom": 2.5, "centre_eV": -4.81, "lower_mark_eV": null, "upper_mark_eV": -1.4}, "Sb 5s": {"electrons_per_atom": 1.6, "centre_eV": -10.89, "lower_mark_eV": -12.5, "upper_mark_eV": -4.7}, "Sb 5p": {"electrons_per_atom": 3.5, "centre_eV": -5.23, "lower_mark_eV": -7.3, "upper_mark_eV": -2.2}}, "states_at_the_fermi_level_per_eV_per_atom": 0.46, "mean_states_per_eV_per_atom_in_ranges_from_the_fermi_level": {"−1.5 to 0 eV": 1.27, "−0.3 to 0 eV": 0.47, "0 to 0.3 eV": 0.48, "0 to 1.5 eV": 0.39}, "shares_at_the_fermi_level_percent": {"Ni 3d": 72, "Ga 4p": 11, "Sb 5p": 9, "Ga 4s": 2, "Sb 5s": 1, "the rest": 5}, "states_at_the_fermi_level_per_eV_per_atom_of_its_element": {"Ni 3d": 0.53, "Ga 4s": 0.028, "Ga 4p": 0.21, "Sb 5s": 0.038, "Sb 5p": 0.35}}, "structure": {"cell": {"a": 3.746, "c": 14.005}, "sites": [["Ni", "2a", 0, 0, 0], ["Ni", "8g", 0, 0.5, 0.1317], ["Ga", "4e", 0, 0, 0.2448], ["Sb", "2b", 0, 0, 0.5]], "relaxed_in": "r²SCAN", "starting_structure": "a calculated one from the Alexandria database"}, "ground_state": {"method": "r²SCAN", "program": "our DFT code", "energy_above_hull_meV_per_atom": 93, "magnetic_order": "ferromagnetic", "kind_of_order_is_decided_in_this_method": false}, "notes_on_the_results": {"notes": ["Part of Ga 4p lies far down, among the s bands, which pull its lower mark down to −9.6 eV, so that isn't given as a value.", "Within 1.5 eV of the Fermi level the density of states, per eV and atom and averaged over about 0.1 eV, is highest (2.96) at the lower end of that range. Within 1.5 eV of the Fermi level it is lowest (0.27) at the upper end of that range.", "The remaining notes are on the crystal's structure and ground state.", "The magnetic order is undecided, since the lowest states are too close to rank with confidence. DFT often gives a metal weak moments that the real one lacks, so this one's may not be real."]}, "run_times": {"this_property": ["Our DFT code, r²SCAN single point with density of states (8 atoms, 10×10×10 k-mesh, 18×18×18 k-mesh for the density of states, spin-polarised): 34 s on 16 vCPUs (AMD EPYC)."]}}